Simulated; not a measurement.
{"title": "Selective deposition: MoO₂Cl₂ [dichlorodioxomolybdenum] on a layer of the inhibitor SiMe₃(NHSiMe₃) [hexamethyldisilazane] on amorphous SiO₂ with 4.1 OH per nm²", "layer": {"each_molecule_binds_by": "SiMe₃(NHSiMe₃) + H* → SiC₃H₉* + SiC₃H₁₁N", "molecules_in_the_full_cell": 4, "molecules_per_nm2": 2.8, "note": "The layer is taken as given here, whether or not it would form and last at a process's temperature."}, "notation": "A star marks what is bound to the surface, and an inhibitor's group is written as its formula in square brackets.", "series": [{"series": "Selective deposition: MoO₂Cl₂ [dichlorodioxomolybdenum] on a layer of SiMe₃(NHSiMe₃) [hexamethyldisilazane] on each surface", "what_changes": "the surface"}, {"series": "Selective deposition: each precursor on a layer of SiMe₃(NHSiMe₃) [hexamethyldisilazane] on amorphous SiO₂ with 4.1 OH per nm²", "what_changes": "the precursor"}, {"series": "Selective deposition: MoO₂Cl₂ [dichlorodioxomolybdenum] on a layer of each inhibitor on amorphous SiO₂ with 4.1 OH per nm²", "what_changes": "the inhibitor"}], "method": {"slab": "The slab was cut from a glass that the learned potential PET-MAD-S 1.6 quenched from the melt, and that r²SCAN+rVV10 relaxed to zero stress. Its lower part is held, and the cut bonds there are capped with H or OH. That potential chose which silanols to condense, and annealed the top, and r²SCAN+rVV10 then chose among several forms. Learned potentials proposed the layer's packing. For this record DFT relaxed all but the 34 held atoms of the slab's 149 (Si₃₃C₁₂H₄₄O₆₀), in a periodic cell of 12.05 by 12.04 Å at 91° (1.45 nm²) that is 30 Å high. Those atoms and that height are the full layer's.", "dft": "Plane-wave PAW DFT, with a cutoff of 540 eV (around which the plane waves fade out), the Γ point alone, Gaussian smearing of 0.01 eV and a dipole correction. Each gas is one molecule in a box, at the same cutoff. Structures were converged on r²SCAN+rVV10's own forces, to 0.05 eV/Å, or at worst 0.1, unless a doubt says otherwise, by our optimiser, in which a learned potential only chooses the next point. Each energy is then a single point with a search for lower electronic states, magnetic ones included. The values in HSE06-D3(BJ), optB88-vdW, rev-vdW-DF2 and ωB97M-V are such single points on r²SCAN+rVV10's structures, and not those methods' own minima or saddles.", "search": "The structures were proposed by the potential PET-MAD (PET-MAD-S 1.6, learned from r²SCAN without spin), with D3(BJ) added. For binding, the whole precursor was dropped on the layer from up to 32 starts, and the lowest were briefly annealed with the layer. A reaction's own start counts as bound too, unless the potential's way in to it has a hump that would hinder it. A lower start behind such a hump is noted, or listed as a reaction if it binds by over 1.8 eV. Each search's energies count from the lowest, in DFT, of a few forms of the layer alone, among them any lower one that it had itself made. These reactions were searched, unless a note says otherwise: up to three sorts with the face itself, at the roomiest places that the layer leaves, and the likeliest of a few sorts of attack on the inhibitor. For each, the precursor was lowered into the layer from up to 32 starts, held with its bonds half made, and annealed. The lowest structures were climbed to saddles, or scanned along those bonds. Where the top was low, the precursor was also drawn back out by stages, to look for a higher point on its way in. DFT then converged the best path's top and its products, but didn't follow the path between them. A saddle has a negative curvature in DFT along the reacting bonds, and may have soft unstable motions besides. Where none was reached, the top is a structure that springs held, without the springs' energy, which can lie above or below the true saddle. Where the way in has a top too, the values are for the one whose free energy at 500 K is estimated to be higher, and each rate takes whichever is higher by its own method and temperature. A second learned potential also annealed some of the best structures, and its structure is used where DFT found that clearly lower. A lower pose or path, or another reaction altogether, may exist.", "states": "All of these are r²SCAN+rVV10's, unless a key names another method. An atom's number is its place in the cell, and a bonded neighbour is any atom within about 1.3 times the sum of the covalent radii, which at a saddle can be a mere contact. Energies count from the surface before the step, with any arriving gas far away. A slab's gap and edges are those of the whole thin slab at its k-points, surface states and underside included, so they aren't the material's own. The dipole is the whole cell's, and is positive where its positive end is on top. The room above a site is the mean distance to the inhibitors' nearest heavy atom from points 1.5, 3 and 4.5 Å above it, each counted up to 6 Å. Positions are those of the precursor and the atoms that hold it, with the vacuum along +z.", "rates": "Rates are by transition-state theory, from each named method's energies on r²SCAN+rVV10's structures, with a value for each temperature. The spread is the range of the methods' logarithms. rev-vdW-DF2 and optB88-vdW are close kin, so their agreement shows little. Gases are ideal, with their translation, rigid rotation, symmetry number and spin. Calculated vibrations are r²SCAN+rVV10's harmonic ones, of the whole molecule and of the surface's light atoms that it engages. A small imaginary one counts as real, and any under 50 cm⁻¹ is raised to that. Estimated vibrations come from a rule of ours, which turns a gas's rigid motions into soft vibrations and is fitted to calculated ones, so their prefactors are only typical ones. On 919 calculated states, most of them outside that fit, it misses the free energy's thermal part by 12% on average (about 13-fold in a rate at 280 °C), and by far more with bulky ligands, so it's shifted to match a like calculated state where there is one. Every site is taken to cover 0.2 nm², to match the calculated one, to ignore its neighbours and to trap each molecule that strikes it while it's empty. Desorption follows from that by detailed balance. “At once” marks a constant over kT/h, about 10¹³ s⁻¹, where this theory fails and no spread is given. A reaction's rate is how fast an unreacted site is converted for good, if that were its only reaction. A product can fall back until its by-product leaves, or until a further step uses it up, which is assumed to take a second. Only the time that a site spends unreacted is counted, so a rate can exceed that step's. The rate includes the wait for a molecule, so it can't exceed the collisions, and methods that all reach that limit may still differ on the barrier. Tunnelling, other conformers and a weakly bound molecule's free gliding are left out, so the spread isn't the whole error. These are single steps on an ideal face, and not rates of growth."}, "known_errors": ["This method's transition states missed our check against measurements: r²SCAN+rVV10 put 18 of 19, mostly of small molecules on silicon and metals, lower against the gas than experiments do, and was off by 0.38 eV on average (76% of their mean size, or 3.7 decades in a rate at 250 °C), and rev-vdW-DF2 by 0.30 eV (59%). A second check judged r²SCAN+rVV10's mean errors by pass marks that we fixed beforehand. Its measurements are mostly of small molecules, and its desorptions mostly of weakly bound ones, near 200 K. The 55 free-energy barriers to desorption from metals were 22% off, mostly too high, which passes, but is no better than guessing one value for all (rev-vdW-DF2 was 30% off, mostly too low, and misses). Without Au and Ag r²SCAN+rVV10's error is 32%, which would miss. The 31 on bare oxides and graphite were 18% off, which passes (rev-vdW-DF2 was 29% off, and misses). The 20 prefactors of desorption were 1.5 decades off, mostly too high, which only just passes, but is no better than guessing one value for all. The 16 free-energy barriers to a first reaction on metals were 26% off, mostly too low, which misses (rev-vdW-DF2 was 26% off, mostly too low, and misses). The 14 free-energy barriers to a layer's decomposition on metals were 51% off, mostly too high, which misses, and is no better than guessing one value for all (rev-vdW-DF2 was 50% off, and misses). The worst was four times too high, in a perfect layer that left its fragments no free site, and 3 more layers gave no value. The 10 chances that a precursor reacts at a collision were 4.2 decades off, too high in 8, which misses, and is no better than guessing one value for all (rev-vdW-DF2 was 4.0 decades off, too high in 8, and misses). About half of those references are our estimates from the dose that saturates a face, whereas the calculation is for its best site. The 12 chances that H₂ or CH₄ reacts at a collision with a metal were 1.6 decades off, too high in 12, which passes (rev-vdW-DF2 was 1.0 decades off, too high in 10, and passes). The 43 full layers' densities were 27% off, which misses. On metals the outcome was right for 42 of 43 molecules that react on heating, and 18 of 27 that leave whole, which misses. Another 5 of its slowest cases hadn't ended. No rate was checked for a precursor of Mo, Ru or Hf, on a native oxide, or for any precursor on a layer.", "The layer is one packing in a small periodic cell, on an ideal slab, and a missing molecule repeats in every cell. A real layer has a range of gaps, and boundaries and dirt, and can spread aside to make room. A co-reactant can also change it, as by hydrolysing a silane's remaining ligands. So these numbers don't say whether a real film grows. No barrier in a layer has been checked against a measurement.", "Forty cases on layers were searched again, from another seed and with twice the effort. In r²SCAN+rVV10, 76 bound states moved by 0.06 eV on average (5% of the binding), and three were lower by 0.2 to 0.9 eV. 126 reactions' tops moved by 0.15 eV (13% of their mean distance from the gas's level): 12 were lower by 0.2 to 1.3 eV, and 14 higher by 0.2 to 1.0. So the fastest rate at 250 °C moved over a hundredfold on 17 of 75 faces. Both searches share their potentials and their rules for sites, and can miss the same path.", "Outside the rates, energies are electronic ones, extrapolated to no smearing, with no zero-point, thermal or entropy terms and no spin–orbit coupling. They hold for this slab and coverage, and the slab's size wasn't varied for this case.", "These are calculated steps on ideal slabs, and no forecast of whether or where a film grows, even where the methods agree. A rule that we built on such steps called 22 of 50 published cases of selective deposition rightly (44%), where always saying “no selectivity” gets 25.", "The SiO₂ slab isn't in its lowest form. The values here count from the slab as it was prepared, unless they say otherwise."], "doubts": ["This is one patch of 1.5 nm² of one glass, whose sites differ from each other and from other patches'. It has strained small rings, and hollows about 5 Å deep."], "on_the_full_layer": {"the_layer_alone": {"room_above_the_roomiest_site_Å": 3.2, "gap_eV": {"r²SCAN+rVV10": 5.7, "HSE06-D3(BJ)": 6.6}, "band_edges_from_the_vacuum_eV": {"r²SCAN+rVV10": {"highest_filled": -6.93, "lowest_empty": -1.22}, "HSE06-D3(BJ)": {"highest_filled": -7.57, "lowest_empty": -0.97}}, "dipole_e_Å": 0.05}, "binding": {"value": {"quantity": "adsorption energy of the whole precursor, which is negative where it binds", "eV": {"r²SCAN+rVV10": -0.42, "HSE06-D3(BJ)": -0.55, "optB88-vdW": -0.54, "rev-vdW-DF2": -0.33, "ωB97M-V": -0.47}, "agreement": "The slab's 5 methods with dispersion agree on the sign, and span 0.22 eV, or 52% of r²SCAN+rVV10's value."}, "held_by": "no bond or hydrogen bond, going by distances", "shortest_distances_Å": {"its Mo to an inhibitor's H": 3.13}, "height_of_its_Mo_above_the_undisturbed_layer's_highest_heavy_atom_Å": 0.6, "bader_charge_of_the_bound_molecule_e": -0.01}, "reactions": [{"sort": "exchange of its Cl with the face's O–H", "equation": "O–H* + MoO₂Cl₂ → O–MoO₂Cl* + HCl", "outcome": "DFT converged a saddle, which in the learned potential leads from the whole precursor to the products. On the way in between the inhibitors, the potential found no hump that lay above both its own top of the reaction and a level 1.1 eV under the gas.", "values": [{"quantity": "energy of the saddle, from the layer and the gas apart", "eV": {"r²SCAN+rVV10": 0.72, "HSE06-D3(BJ)": 0.7, "optB88-vdW": 0.72, "rev-vdW-DF2": 0.99, "ωB97M-V": 0.68}, "agreement": "The slab's 5 methods with dispersion agree on the sign, and span 0.31 eV, or 43% of r²SCAN+rVV10's value."}, {"quantity": "barrier, from the bound precursor to the saddle", "eV": {"r²SCAN+rVV10": 1.14, "HSE06-D3(BJ)": 1.24, "optB88-vdW": 1.26, "rev-vdW-DF2": 1.32, "ωB97M-V": 1.15}, "agreement": "The slab's 5 methods with dispersion span 0.18 eV, or 16% of r²SCAN+rVV10's value."}, {"quantity": "reaction energy with all the products on the surface, from the layer and the gas apart", "eV": {"r²SCAN+rVV10": 0.1, "HSE06-D3(BJ)": 0.0, "optB88-vdW": 0.07, "rev-vdW-DF2": 0.34, "ωB97M-V": -0.05}, "agreement": "The slab's 5 methods with dispersion disagree on the sign, and span 0.39 eV, about a value near zero."}, {"quantity": "reaction energy with its last product in the gas, from the layer and the gas apart", "eV": {"r²SCAN+rVV10": 0.28, "HSE06-D3(BJ)": 0.2, "optB88-vdW": 0.28, "rev-vdW-DF2": 0.5, "ωB97M-V": 0.13}, "agreement": "The slab's 5 methods with dispersion agree on the sign, and span 0.37 eV, or 132% of r²SCAN+rVV10's value."}], "states": [{"state": "the reaction's top", "energy_eV": 0.72, "lengths_Å": {"H93–Cl153": 1.5, "Mo150–O92": 2.0, "O92–H93": 1.25, "Mo150–Cl153": 2.91}, "height_of_its_Mo_above_the_undisturbed_layer's_highest_heavy_atom_Å": -2.9, "bonded_neighbours_Å": {"O92": "H93 1.25, Si72 1.66, Mo150 2.00", "H93": "O92 1.25, Cl153 1.50", "Mo150": "O152 1.67, O151 1.67, O92 2.00, Cl154 2.27, Cl153 2.91", "Cl153": "H93 1.50, Mo150 2.91"}, "bader_charges_e": {"O92": -1.4, "H93": 0.52, "Mo150": 2.54, "Cl153": -0.58}, "gap_eV": {"r²SCAN+rVV10": 2.91, "HSE06-D3(BJ)": 3.91}, "dipole_e_Å": 0.01}, {"state": "the products on the surface", "energy_eV": 0.1, "lengths_Å": {"H93–Cl153": 1.28, "Mo150–O92": 1.87, "O92–H93": 4.65, "Mo150–Cl153": 5.12}, "height_of_its_Mo_above_the_undisturbed_layer's_highest_heavy_atom_Å": -3.1, "bonded_neighbours_Å": {"O92": "Si72 1.65, Mo150 1.87", "H93": "Cl153 1.28", "Mo150": "O152 1.68, O151 1.68, O92 1.87, Cl154 2.28", "Cl153": "H93 1.28"}, "bader_charges_e": {"O92": -1.37, "H93": 0.31, "Mo150": 2.57, "Cl153": -0.32}, "gap_eV": {"r²SCAN+rVV10": 3.34, "HSE06-D3(BJ)": 4.31}, "dipole_e_Å": 0.1}, {"state": "the surface without what leaves", "energy_eV": 0.28, "lengths_Å": {"Mo150–O92": 1.88}, "height_of_its_Mo_above_the_undisturbed_layer's_highest_heavy_atom_Å": -3.1, "bonded_neighbours_Å": {"O92": "Si72 1.65, Mo150 1.88", "Mo150": "O152 1.68, O151 1.68, O92 1.88, Cl154 2.27"}, "bader_charges_e": {"O92": -1.38, "Mo150": 2.57}, "gap_eV": {"r²SCAN+rVV10": 3.29, "HSE06-D3(BJ)": 4.27}, "dipole_e_Å": 0.26}], "positions_Å": {"the reaction's top": "Si72 8.60 5.62 14.46; O92 7.34 5.79 15.53; H93 7.60 6.02 16.73; Mo150 5.61 6.78 15.67; O151 4.88 6.23 14.26; O152 5.96 8.37 15.34; Cl153 7.27 6.65 18.05; Cl154 3.90 6.82 17.15"}}, {"sort": "an attack across the Si–O bond that anchors the inhibitor", "equation": "O–[C₃H₉Si]* + MoO₂Cl₂ → O–MoOCl₂(O[C₃H₉Si])*", "outcome": "DFT converged a saddle, which in the learned potential leads from the whole precursor to the products. On the way in between the inhibitors, the potential found no hump that lay above both its own top of the reaction and a level 1.1 eV under the gas.", "values": [{"quantity": "energy of the saddle, from the layer and the gas apart", "eV": {"r²SCAN+rVV10": 1.01, "HSE06-D3(BJ)": 1.06, "optB88-vdW": 0.95, "rev-vdW-DF2": 1.18, "ωB97M-V": 1.02}, "agreement": "The slab's 5 methods with dispersion agree on the sign, and span 0.23 eV, or 23% of r²SCAN+rVV10's value."}, {"quantity": "barrier, from the bound precursor to the saddle", "eV": {"r²SCAN+rVV10": 1.43, "HSE06-D3(BJ)": 1.61, "optB88-vdW": 1.5, "rev-vdW-DF2": 1.5, "ωB97M-V": 1.48}, "agreement": "The slab's 5 methods with dispersion span 0.18 eV, or 13% of r²SCAN+rVV10's value."}, {"quantity": "reaction energy with all the products on the surface, from the layer and the gas apart", "eV": {"r²SCAN+rVV10": -0.4, "HSE06-D3(BJ)": -0.41, "optB88-vdW": -0.41, "rev-vdW-DF2": -0.22, "ωB97M-V": -0.32}, "agreement": "The slab's 5 methods with dispersion agree on the sign, and span 0.19 eV, or 47% of r²SCAN+rVV10's value."}], "states": [{"state": "the reaction's top", "energy_eV": 1.01, "lengths_Å": {"Si111–O151": 1.91, "Mo150–O96": 2.15, "Si111–O96": 2.13}, "height_of_its_Mo_above_the_undisturbed_layer's_highest_heavy_atom_Å": -0.6, "bonded_neighbours_Å": {"O96": "Si74 1.65, Si111 2.13, Mo150 2.15", "Si111": "C120 1.86, C112 1.87, C116 1.89, O151 1.91, O96 2.13", "Mo150": "O152 1.66, O151 1.76, O96 2.15, Cl153 2.27, Cl154 2.28", "O151": "Mo150 1.76, Si111 1.91"}, "bader_charges_e": {"O96": -1.52, "Si111": 2.98, "Mo150": 2.54, "O151": -1.05}, "gap_eV": {"r²SCAN+rVV10": 2.14, "HSE06-D3(BJ)": 3.02}, "dipole_e_Å": -0.12}, {"state": "the products on the surface", "energy_eV": -0.4, "lengths_Å": {"Si111–O151": 1.69, "Mo150–O96": 1.92, "Si111–O96": 3.64}, "height_of_its_Mo_above_the_undisturbed_layer's_highest_heavy_atom_Å": -0.7, "bonded_neighbours_Å": {"O96": "Si74 1.62, Mo150 1.92", "Si111": "O151 1.69, C112 1.86, C120 1.86, C116 1.86", "Mo150": "O152 1.66, O151 1.83, O96 1.92, Cl154 2.30, Cl153 2.31", "O151": "Si111 1.69, Mo150 1.83"}, "bader_charges_e": {"O96": -1.4, "Si111": 3.03, "Mo150": 2.64, "O151": -1.26}, "gap_eV": {"r²SCAN+rVV10": 2.05, "HSE06-D3(BJ)": 2.98}, "dipole_e_Å": -0.05}]}], "rates": {"celsius": [250, 400, 550], "gas_pressure_Pa": 10, "log10_collisions_with_a_site_per_second": [4.2, 4.2, 4.1], "the_whole_molecule": {"vibrations": "estimated", "entropy_of_adsorption_J_per_mol_K_at_400_C_and_1_bar": -163, "desorption": {"log10_rate_constant_per_second": {"r²SCAN+rVV10": ["at once", "at once", "at once"], "rev-vdW-DF2": ["at once", "at once", "at once"], "optB88-vdW": [12.6, "at once", "at once"], "HSE06-D3(BJ)": [12.5, "at once", "at once"], "ωB97M-V": ["at once", "at once", "at once"]}}, "log10_share_of_sites_taken_if_it_did_not_react": {"r²SCAN+rVV10": [-9.5, -10.2, -10.6], "rev-vdW-DF2": [-10.4, -10.9, -11.2], "optB88-vdW": [-8.4, -9.3, -9.9], "HSE06-D3(BJ)": [-8.3, -9.3, -9.8], "ωB97M-V": [-9.1, -9.9, -10.3], "spread": [2.1, 1.6, 1.4]}}, "reactions": [{"equation": "O–H* + MoO₂Cl₂ → O–MoO₂Cl* + HCl", "vibrations": "calculated and estimated", "over_its_transition_state_from_the_bound_molecule": {"log10_prefactor_per_second_at_400_C": 11.4, "arrhenius_activation_energy_eV_at_400_C": {"r²SCAN+rVV10": 1.01, "rev-vdW-DF2": 1.19, "optB88-vdW": 1.13, "HSE06-D3(BJ)": 1.11, "ωB97M-V": 1.01}, "log10_rate_constant_per_second": {"r²SCAN+rVV10": [1.7, 3.9, 5.2], "rev-vdW-DF2": [0.0, 2.5, 4.1], "optB88-vdW": [0.6, 3.0, 4.5], "HSE06-D3(BJ)": [0.7, 3.1, 4.6], "ωB97M-V": [1.7, 3.8, 5.2], "spread": [1.7, 1.4, 1.1]}}, "log10_reverse_rate_constant_per_second": {"r²SCAN+rVV10": [6.8, 8.2, 9.1], "rev-vdW-DF2": [6.4, 7.9, 8.9], "optB88-vdW": [6.5, 8.0, 8.9], "HSE06-D3(BJ)": [6.1, 7.6, 8.7], "ωB97M-V": [5.8, 7.4, 8.5], "spread": [1.0, 0.8, 0.6]}, "desorption_of_its_by_product": "at once", "log10_chance_that_a_colliding_molecule_reacts_before_it_leaves": {"r²SCAN+rVV10": [-12.0, -10.5, -9.5], "rev-vdW-DF2": [-14.7, -12.6, -11.2], "optB88-vdW": [-12.0, -10.5, -9.5], "HSE06-D3(BJ)": [-11.8, -10.3, -9.3], "ωB97M-V": [-11.7, -10.2, -9.2], "spread": [3.0, 2.4, 2.0]}, "log10_rate_per_site_per_second_if_it_were_the_only_reaction": {"r²SCAN+rVV10": [-7.8, -6.3, -5.4], "rev-vdW-DF2": [-10.5, -8.4, -7.1], "optB88-vdW": [-7.8, -6.3, -5.4], "HSE06-D3(BJ)": [-7.6, -6.2, -5.2], "ωB97M-V": [-7.4, -6.1, -5.1], "spread": [3.1, 2.3, 2.0]}}, {"equation": "O–[C₃H₉Si]* + MoO₂Cl₂ → O–MoOCl₂(O[C₃H₉Si])*, where the inhibitor's group is in square brackets", "note": "By r²SCAN+rVV10 at 400 °C its product mostly falls back, so its rate rests on the assumed further step, and would be higher if that is quicker.", "vibrations": "estimated", "over_its_transition_state_from_the_bound_molecule": {"log10_prefactor_per_second_at_400_C": 11.4, "log10_rate_constant_per_second": {"r²SCAN+rVV10": [-1.6, 1.3, 3.1], "rev-vdW-DF2": [-2.3, 0.7, 2.7], "optB88-vdW": [-2.3, 0.8, 2.7], "HSE06-D3(BJ)": [-3.3, 0.0, 2.1], "ωB97M-V": [-2.1, 0.9, 2.8], "spread": [1.7, 1.3, 1.0]}}, "log10_rate_per_site_per_second_if_it_were_the_only_reaction": {"r²SCAN+rVV10": [-11.2, -11.2, -11.7], "rev-vdW-DF2": [-12.8, -12.5, -12.8], "optB88-vdW": [-10.7, -11.1, -11.7], "HSE06-D3(BJ)": [-11.7, -11.1, -11.6], "ωB97M-V": [-11.4, -11.8, -12.2], "spread": [2.1, 1.4, 1.2]}}]}}, "on_the_layer_with_one_molecule_missing": {"the_layer_alone": {"room_above_the_roomiest_site_Å": 4.3, "gap_eV": {"r²SCAN+rVV10": 5.64, "HSE06-D3(BJ)": 6.54}, "band_edges_from_the_vacuum_eV": {"r²SCAN+rVV10": {"highest_filled": -7.07, "lowest_empty": -1.43}, "HSE06-D3(BJ)": {"highest_filled": -7.72, "lowest_empty": -1.18}}, "dipole_e_Å": -0.1}, "binding": {"value": {"quantity": "adsorption energy of the whole precursor, which is negative where it binds", "eV": {"r²SCAN+rVV10": -0.52, "HSE06-D3(BJ)": -0.67, "optB88-vdW": -0.67, "rev-vdW-DF2": -0.45, "ωB97M-V": -0.55}, "agreement": "The slab's 5 methods with dispersion agree on the sign, and span 0.22 eV, or 42% of r²SCAN+rVV10's value."}, "held_by": "no bond or hydrogen bond, going by distances", "shortest_distances_Å": {"its Mo to the face's O": 3.38}, "height_of_its_Mo_above_the_undisturbed_layer's_highest_heavy_atom_Å": 0.0, "bader_charge_of_the_bound_molecule_e": -0.01}, "reactions": [{"sort": "exchange of its Cl with the face's O–H", "equation": "O–H* + MoO₂Cl₂ → O–MoO₂Cl* + HCl", "outcome": "DFT converged a saddle, which in the learned potential leads from the whole precursor to the products. On the way in between the inhibitors, the potential found no hump that lay above both its own top of the reaction and a level 1.1 eV under the gas.", "values": [{"quantity": "energy of the saddle, from the layer and the gas apart", "eV": {"r²SCAN+rVV10": 0.22, "HSE06-D3(BJ)": 0.2, "optB88-vdW": 0.14, "rev-vdW-DF2": 0.34, "ωB97M-V": 0.31}, "agreement": "The slab's 5 methods with dispersion agree on the sign, and span 0.20 eV, or 91% of r²SCAN+rVV10's value."}, {"quantity": "barrier, from the bound precursor to the saddle", "eV": {"r²SCAN+rVV10": 0.75, "HSE06-D3(BJ)": 0.86, "optB88-vdW": 0.82, "rev-vdW-DF2": 0.79, "ωB97M-V": 0.87}, "agreement": "The slab's 5 methods with dispersion span 0.12 eV, or 16% of r²SCAN+rVV10's value."}, {"quantity": "reaction energy with all the products on the surface, from the layer and the gas apart", "eV": {"r²SCAN+rVV10": -0.29, "HSE06-D3(BJ)": -0.38, "optB88-vdW": -0.4, "rev-vdW-DF2": -0.17, "ωB97M-V": -0.31}, "agreement": "The slab's 5 methods with dispersion agree on the sign, and span 0.23 eV, or 79% of r²SCAN+rVV10's value."}, {"quantity": "reaction energy with its last product in the gas, from the layer and the gas apart", "eV": {"r²SCAN+rVV10": 0.15, "HSE06-D3(BJ)": 0.02, "optB88-vdW": 0.04, "rev-vdW-DF2": 0.2, "ωB97M-V": 0.08}, "agreement": "The slab's 5 methods with dispersion agree on the sign, and span 0.18 eV, or 120% of r²SCAN+rVV10's value."}], "states": [{"state": "the reaction's top", "energy_eV": 0.22, "lengths_Å": {"H98–Cl141": 1.51, "Mo138–O97": 2.05, "O97–H98": 1.27, "Mo138–Cl141": 2.78}, "height_of_its_Mo_above_the_undisturbed_layer's_highest_heavy_atom_Å": -0.7, "bonded_neighbours_Å": {"O97": "Si79 1.66, Mo138 2.05", "H98": "Cl141 1.51", "Mo138": "O140 1.67, O139 1.68, O97 2.05, Cl142 2.26, Cl141 2.78", "Cl141": "H98 1.51, Mo138 2.78"}, "bader_charges_e": {"O97": -1.4, "H98": 0.52, "Mo138": 2.56, "Cl141": -0.57}, "gap_eV": {"r²SCAN+rVV10": 3.08, "HSE06-D3(BJ)": 4.09}, "dipole_e_Å": -0.48}, {"state": "the products on the surface", "energy_eV": -0.29, "lengths_Å": {"H98–Cl141": 1.31, "Mo138–O97": 1.91, "O97–H98": 2.65, "Mo138–Cl141": 3.32}, "height_of_its_Mo_above_the_undisturbed_layer's_highest_heavy_atom_Å": -0.7, "bonded_neighbours_Å": {"O97": "Si79 1.63, Mo138 1.91", "H98": "Cl141 1.31", "Mo138": "O140 1.68, O139 1.68, O97 1.91, Cl142 2.26", "Cl141": "H98 1.31"}, "bader_charges_e": {"O97": -1.39, "H98": 0.39, "Mo138": 2.58, "Cl141": -0.4}, "gap_eV": {"r²SCAN+rVV10": 3.51, "HSE06-D3(BJ)": 4.48}, "dipole_e_Å": -0.53}, {"state": "the surface without what leaves", "energy_eV": 0.15, "lengths_Å": {"Mo138–O97": 1.89}, "height_of_its_Mo_above_the_undisturbed_layer's_highest_heavy_atom_Å": -0.8, "bonded_neighbours_Å": {"O97": "Si79 1.64, Mo138 1.89", "Mo138": "O140 1.68, O139 1.68, O97 1.89, Cl142 2.26"}, "bader_charges_e": {"O97": -1.36, "Mo138": 2.58}, "gap_eV": {"r²SCAN+rVV10": 3.35, "HSE06-D3(BJ)": 4.3}, "dipole_e_Å": -0.31}], "positions_Å": {"the reaction's top": "Si79 11.23 6.60 14.85; O97 11.48 5.53 16.09; H98 10.57 5.62 16.96; Mo138 12.82 6.18 17.50; O139 14.18 6.18 16.51; O140 13.11 4.92 18.57; Cl141 10.15 6.16 18.31; Cl142 13.03 8.10 18.66"}}, {"sort": "an attack across the Si–O bond that anchors the inhibitor", "equation": "O–[C₃H₉Si]* + MoO₂Cl₂ → O–MoO₂Cl* + [C₃H₉Si]Cl", "outcome": "DFT converged a saddle, which in the learned potential leads from the whole precursor to the products. On the way in between the inhibitors, the potential found no hump that lay above both its own top of the reaction and a level 1.1 eV under the gas.", "values": [{"quantity": "energy of the saddle, from the layer and the gas apart", "eV": {"r²SCAN+rVV10": 0.93, "HSE06-D3(BJ)": 0.97, "optB88-vdW": 0.89, "rev-vdW-DF2": 1.14, "ωB97M-V": 0.82}, "agreement": "The slab's 5 methods with dispersion agree on the sign, and span 0.32 eV, or 34% of r²SCAN+rVV10's value."}, {"quantity": "barrier, from the bound precursor to the saddle", "eV": {"r²SCAN+rVV10": 1.45, "HSE06-D3(BJ)": 1.64, "optB88-vdW": 1.56, "rev-vdW-DF2": 1.58, "ωB97M-V": 1.38}, "agreement": "The slab's 5 methods with dispersion span 0.26 eV, or 18% of r²SCAN+rVV10's value."}, {"quantity": "reaction energy with all the products on the surface, from the layer and the gas apart", "eV": {"r²SCAN+rVV10": -0.43, "HSE06-D3(BJ)": -0.45, "optB88-vdW": -0.42, "rev-vdW-DF2": -0.18, "ωB97M-V": -0.49}, "agreement": "The slab's 5 methods with dispersion agree on the sign, and span 0.31 eV, or 72% of r²SCAN+rVV10's value."}, {"quantity": "reaction energy with its last product in the gas, from the layer and the gas apart", "eV": {"r²SCAN+rVV10": 0.21, "HSE06-D3(BJ)": 0.24, "optB88-vdW": 0.44, "rev-vdW-DF2": 0.36, "ωB97M-V": 0.24}, "agreement": "The slab's 5 methods with dispersion agree on the sign, and span 0.23 eV, or 110% of r²SCAN+rVV10's value."}], "states": [{"state": "the reaction's top", "energy_eV": 0.93, "lengths_Å": {"Si112–Cl141": 2.52, "Mo138–O96": 2.1, "Si112–O96": 2.15, "Mo138–Cl141": 2.47}, "height_of_its_Mo_above_the_undisturbed_layer's_highest_heavy_atom_Å": -1.0, "bonded_neighbours_Å": {"O96": "Si74 1.65, Si112 2.15, Mo138 2.10", "Si112": "C121 1.86, C117 1.88, C113 1.88, O96 2.15, Cl141 2.52", "Mo138": "O140 1.67, O139 1.72, O96 2.10, O94 2.47, Cl142 2.28, Cl141 2.47", "Cl141": "Mo138 2.47, Si112 2.52"}, "bader_charges_e": {"O96": -1.52, "Si112": 2.87, "Mo138": 2.6, "Cl141": -0.63}, "gap_eV": {"r²SCAN+rVV10": 2.93, "HSE06-D3(BJ)": 3.89}, "dipole_e_Å": -0.58}, {"state": "the products on the surface", "energy_eV": -0.43, "lengths_Å": {"Si112–Cl141": 2.13, "Mo138–O96": 1.93, "Si112–O96": 3.46, "Mo138–Cl141": 2.86}, "height_of_its_Mo_above_the_undisturbed_layer's_highest_heavy_atom_Å": -0.9, "bonded_neighbours_Å": {"O96": "Si74 1.61, Mo138 1.93", "Si112": "C113 1.86, C117 1.86, C121 1.87, Cl141 2.13", "Mo138": "O140 1.68, O139 1.70, O96 1.93, O94 2.32, Cl142 2.32, Cl141 2.86", "Cl141": "Si112 2.13, Mo138 2.86"}, "bader_charges_e": {"O96": -1.42, "Si112": 2.93, "Mo138": 2.65, "Cl141": -0.77}, "gap_eV": {"r²SCAN+rVV10": 3.41, "HSE06-D3(BJ)": 4.45}, "dipole_e_Å": -0.59}, {"state": "the surface without what leaves", "energy_eV": 0.21, "lengths_Å": {"Mo138–O96": 1.89}, "height_of_its_Mo_above_the_undisturbed_layer's_highest_heavy_atom_Å": -0.8, "bonded_neighbours_Å": {"O96": "Si74 1.61, Mo138 1.89", "Mo138": "O140 1.68, O139 1.69, O96 1.89, O94 2.38, Cl142 2.28"}, "bader_charges_e": {"O96": -1.39, "Mo138": 2.64}, "gap_eV": {"r²SCAN+rVV10": 3.61, "HSE06-D3(BJ)": 4.59}, "dipole_e_Å": -0.58}]}], "rates": {"celsius": [250, 400, 550], "gas_pressure_Pa": 10, "log10_collisions_with_a_site_per_second": [4.2, 4.2, 4.1], "the_whole_molecule": {"vibrations": "estimated", "entropy_of_adsorption_J_per_mol_K_at_400_C_and_1_bar": -163, "desorption": {"log10_rate_constant_per_second": {"r²SCAN+rVV10": [12.8, "at once", "at once"], "rev-vdW-DF2": ["at once", "at once", "at once"], "optB88-vdW": [11.3, 12.5, 13.2], "HSE06-D3(BJ)": [11.4, 12.5, 13.2], "ωB97M-V": [12.5, "at once", "at once"]}}, "log10_share_of_sites_taken_if_it_did_not_react": {"r²SCAN+rVV10": [-8.5, -9.4, -10.0], "rev-vdW-DF2": [-9.3, -10.0, -10.4], "optB88-vdW": [-7.1, -8.3, -9.1], "HSE06-D3(BJ)": [-7.1, -8.4, -9.1], "ωB97M-V": [-8.2, -9.2, -9.8], "spread": [2.2, 1.7, 1.3]}}, "reactions": [{"equation": "O–H* + MoO₂Cl₂ → O–MoO₂Cl* + HCl", "vibrations": "calculated and estimated", "over_its_transition_state_from_the_bound_molecule": {"log10_prefactor_per_second_at_400_C": 12.3, "arrhenius_activation_energy_eV_at_400_C": {"r²SCAN+rVV10": 0.61, "rev-vdW-DF2": 0.66, "optB88-vdW": 0.68, "HSE06-D3(BJ)": 0.73, "ωB97M-V": 0.73}, "log10_rate_constant_per_second": {"r²SCAN+rVV10": [6.4, 7.7, 8.6], "rev-vdW-DF2": [6.0, 7.4, 8.3], "optB88-vdW": [5.8, 7.2, 8.1], "HSE06-D3(BJ)": [5.3, 6.8, 7.8], "ωB97M-V": [5.2, 6.8, 7.8], "spread": [1.2, 0.9, 0.8]}}, "log10_reverse_rate_constant_per_second": {"r²SCAN+rVV10": [7.9, 9.0, 9.8], "rev-vdW-DF2": [7.8, 9.0, 9.8], "optB88-vdW": [7.5, 8.8, 9.6], "HSE06-D3(BJ)": [7.2, 8.5, 9.4], "ωB97M-V": [6.8, 8.2, 9.1], "spread": [1.1, 0.8, 0.7]}, "desorption_of_its_by_product": {"log10_prefactor_per_second_at_400_C": 15.1, "arrhenius_activation_energy_eV_at_400_C": {"r²SCAN+rVV10": 0.42, "rev-vdW-DF2": 0.35, "optB88-vdW": 0.42, "HSE06-D3(BJ)": 0.38, "ωB97M-V": 0.37}, "log10_rate_constant_per_second": {"r²SCAN+rVV10": [11.1, 12.0, 12.6], "rev-vdW-DF2": [11.7, 12.5, 13.0], "optB88-vdW": [11.0, 11.9, 12.5], "HSE06-D3(BJ)": [11.4, 12.2, 12.7], "ωB97M-V": [11.5, 12.4, 12.8], "spread": [0.7, 0.6, 0.5]}}, "log10_chance_that_a_colliding_molecule_reacts_before_it_leaves": {"r²SCAN+rVV10": [-6.3, -5.9, -5.5], "rev-vdW-DF2": [-7.5, -6.8, -6.3], "optB88-vdW": [-5.6, -5.3, -5.1], "HSE06-D3(BJ)": [-6.1, -5.7, -5.4], "ωB97M-V": [-7.2, -6.6, -6.1], "spread": [1.9, 1.5, 1.2]}, "log10_rate_per_site_per_second_if_it_were_the_only_reaction": {"r²SCAN+rVV10": [-2.1, -1.7, -1.4], "rev-vdW-DF2": [-3.3, -2.6, -2.2], "optB88-vdW": [-1.4, -1.1, -0.9], "HSE06-D3(BJ)": [-1.9, -1.5, -1.3], "ωB97M-V": [-3.0, -2.4, -2.0], "spread": [1.9, 1.5, 1.3]}}, {"equation": "O–[C₃H₉Si]* + MoO₂Cl₂ → O–MoO₂Cl* + [C₃H₉Si]Cl, where the inhibitor's group is in square brackets", "vibrations": "estimated", "over_its_transition_state_from_the_bound_molecule": {"log10_prefactor_per_second_at_400_C": 12.3, "log10_rate_constant_per_second": {"r²SCAN+rVV10": [-0.9, 2.1, 3.9], "rev-vdW-DF2": [-2.2, 1.1, 3.1], "optB88-vdW": [-1.9, 1.2, 3.3], "HSE06-D3(BJ)": [-2.7, 0.7, 2.8], "ωB97M-V": [-0.2, 2.6, 4.4], "spread": [2.5, 1.9, 1.6]}}, "log10_rate_per_site_per_second_if_it_were_the_only_reaction": {"r²SCAN+rVV10": [-9.4, -7.4, -6.1], "rev-vdW-DF2": [-11.4, -9.0, -7.3], "optB88-vdW": [-9.1, -7.1, -5.8], "HSE06-D3(BJ)": [-9.8, -7.7, -6.3], "ωB97M-V": [-8.4, -6.6, -5.4], "spread": [3.0, 2.4, 1.9]}}]}}, "run_times": ["annealing of the layer with the learned potential PET-MAD and D3(BJ), 2 runs (137 to 149 atoms): 442 to 478 s each on 16 vCPUs (AMD EPYC).", "search for the precursor's poses on the layer with the learned potential PET-MAD and D3(BJ), 2 runs (142 to 154 atoms): 639 to 1,237 s each on 16 vCPUs (AMD EPYC, Intel Xeon).", "search for the precursor's reaction in the layer with the learned potential PET-MAD and D3(BJ), 4 runs (142 to 154 atoms): 2,523 to 2,890 s each on 16 vCPUs (AMD EPYC, Intel Xeon).", "r²SCAN+rVV10 relaxation of a molecule in the DFT code, with the learned potential PET-MAD choosing the steps, 3 runs (2 to 14 atoms): 15 to 52 s each on 8 vCPUs (AMD EPYC).", "r²SCAN+rVV10 single point of a molecule in the DFT code, with a search for lower electronic states, 3 runs (2 to 14 atoms): 16 to 52 s each on 8 vCPUs (AMD EPYC).", "r²SCAN+rVV10 relaxation, with the learned potential PET-MAD choosing the steps, 19 runs (128 to 154 atoms): 24 to 119 s each on 16 vCPUs (AMD EPYC).", "anneals by molecular dynamics, and relaxations with a learned potential, and not DFT, 7 runs (142 to 154 atoms): 76 to 185 s each on one shared H100.", "r²SCAN+rVV10 single point, with a search for lower electronic states, 15 runs (128 to 154 atoms): 69 to 158 s each on 16 vCPUs (AMD EPYC).", "r²SCAN+rVV10 search for a saddle in the DFT code, with the learned potential PET-MAD choosing the steps, 6 runs (142 to 154 atoms): 99 to 144 s each on 16 vCPUs (AMD EPYC).", "rev-vdW-DF2 single point, with a search for lower electronic states, 2 runs (137 to 149 atoms): 58 to 73 s each on 16 vCPUs (AMD EPYC).", "optB88-vdW single point, with a search for lower electronic states, 2 runs (137 to 149 atoms): 56 to 70 s each on 16 vCPUs (AMD EPYC).", "HSE06-D3(BJ) single point, with a search for lower electronic states, 2 runs (137 to 149 atoms): 13 s each on one H200.", "ωB97M-V single point, with a search for lower electronic states, 2 runs (137 to 149 atoms): 23 to 31 s each on one H200.", "rev-vdW-DF2 single point of a molecule in the DFT code, with a search for lower electronic states, 3 runs (2 to 14 atoms): 15 to 34 s each on 8 vCPUs (AMD EPYC).", "optB88-vdW single point of a molecule in the DFT code, with a search for lower electronic states, 3 runs (2 to 14 atoms): 11 to 35 s each on 8 vCPUs (AMD EPYC).", "HSE06-D3(BJ) single point of a molecule in the DFT code, with a search for lower electronic states, 3 runs (2 to 14 atoms): 14 to 45 s each on 8 vCPUs (AMD EPYC).", "ωB97M-V single point of a molecule in the DFT code, with a search for lower electronic states, 3 runs (2 to 14 atoms): 35 to 103 s each on 8 vCPUs (AMD EPYC).", "rev-vdW-DF2 single points on 6 structures in the DFT code, with a search for lower electronic states (154 atoms): 421 s on 16 vCPUs (AMD EPYC).", "optB88-vdW single points on 6 structures in the DFT code, with a search for lower electronic states (154 atoms): 433 s on 16 vCPUs (AMD EPYC).", "HSE06-D3(BJ) single points on 6 structures in the DFT code, with a search for lower electronic states (154 atoms): 80 s on one H200.", "ωB97M-V single points on 6 structures in the DFT code, with a search for lower electronic states (154 atoms): 211 s on one H200.", "r²SCAN+rVV10 force constants by finite differences in the DFT code, 4 runs (137 to 154 atoms): 150 to 440 s each on 16 vCPUs (AMD EPYC, Intel Xeon).", "r²SCAN+rVV10 force constants by finite differences in the DFT code (5 atoms): 143 s on 8 vCPUs (AMD EPYC).", "rev-vdW-DF2 single points on 7 structures in the DFT code, with a search for lower electronic states (142 atoms): 453 s on 16 vCPUs (AMD EPYC).", "optB88-vdW single points on 7 structures in the DFT code, with a search for lower electronic states (142 atoms): 583 s on 16 vCPUs (AMD EPYC).", "HSE06-D3(BJ) single points on 7 structures in the DFT code, with a search for lower electronic states (142 atoms): 82 s on one H200.", "ωB97M-V single points on 7 structures in the DFT code, with a search for lower electronic states (142 atoms): 202 s on one H200."]}